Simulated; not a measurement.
{"formula": "AuSn2As", "space_group": "R-3m", "property": "relaxed structure and formation energy", "method": {"name": "r²SCAN", "program": "dft", "known_error": "On compounds other than oxides and halides in our tests, it missed measured formation enthalpies by 0.06 eV per atom and volumes by 1.6% on average. Its competing phases and elements may have used any of our builds. Put on one zero, their energies agreed within 0.13 meV per atom in nine of ten, but about one magnetic run in fifty ended in another state."}, "notes": ["A learned potential took the relaxation's first steps, and DFT finished it. No distortion of lower symmetry was looked for, except any that an order of spins or orbitals brings, so the crystal may be unstable against one.", "The values with spin–orbit coupling rest on a further run, with no atom moved. All the others leave it out.", "The hull is built from a list of measured and predicted phases of these elements, in the same method. Most of those were relaxed by a learned potential and then loosely by DFT, which in a few left the potential's cell as it was.", "In our tests the cohesive energies of 22 transition metals missed by 0.4 eV per atom on average, and a compound carries its elements' errors in proportion.", "The states at the Fermi level are averaged over about 0.1 eV.", "The formation energy is relative to fcc Au, grey Sn and black As (not its usual form).", "Our list of phases has no other structure of this formula, so none was compared.", "r²SCAN puts grey tin, the reference for Sn, about 0.1 eV per atom too far below white tin, the metal (against the real difference in Mehl et al., arXiv:2010.07168). So a metal's formation energy can be about 0.1 eV too high for each Sn atom, as our fit to measured intermetallics also finds, with a wide scatter. That changes its energy above the hull only where elemental Sn is a competing phase."], "structure": {"cell": {"a": 3.963, "c": 20.638}, "sites": [["Au", "3a", 0, 0, 0], ["Sn", "6c", 0, 0, 0.2502], ["As", "3b", 0, 0, 0.5]], "relaxed_in": "r²SCAN", "before_relaxation": {"source": "a calculated one from the Alexandria database", "space_group": "R-3m", "cell": {"a": 3.984, "c": 21.024}, "sites": [["Au", "3a", 0, 0, 0], ["Sn", "6c", 0, 0, 0.2494], ["As", "3b", 0, 0, 0.5]]}}, "values": {"formation_energy_eV_per_atom": -0.083, "energy_above_hull_meV_per_atom": 21, "cohesive_energy_eV_per_atom": 3.29, "band_gap_eV": 0.0, "states_at_fermi_level_per_eV_per_atom": 0.3, "unenhanced_sommerfeld_coefficient_mJ_per_K2_per_mol_of_atoms": 0.7, "density_g_per_cm3": 9.04, "volume_Å3_per_atom": 23.39, "magnetic_order": "none", "formation_energy_with_spin_orbit_eV_per_atom": -0.078, "band_gap_with_spin_orbit_eV": 0.0, "states_at_fermi_level_with_spin_orbit_per_eV_per_atom": 0.31, "dimensions_of_bonding": 3, "is_polar": false, "nearest_neighbours_Å": {"Au–Sn": 2.86, "Sn–As": 2.86}, "neighbours": {"Au": "6 Sn at 2.86 Å [octahedron]", "Sn": "3 Au at 2.86 Å and 3 As at 2.86 Å", "As": "6 Sn at 2.86 Å [AsSn₆ octahedron]"}, "shortest_distances_of_other_pairs_Å": {"Au–Au": 3.96, "Sn–Sn": 3.96}, "lowest_mixture_of_other_formulas": [{"formula": "SnAs", "space_group": "C2/m", "share_of_atoms": 0.5, "formation_energy_eV_per_atom": -0.077, "structure_is_by_analogy": true}, {"formula": "AuSn", "space_group": "P6_3/mmc", "share_of_atoms": 0.5, "formation_energy_eV_per_atom": -0.13, "structure_is_from": "the Materials Project"}], "energy_above_that_mixture_meV_per_atom": 21}, "notes_on_the_results": {"notes": ["Through its 3 As, Sn shares edges with 3 Sn, and corners with 9 Sn (Sn–As–Sn 88 to 180°). That count leaves out Au.", "The relaxed crystal is itself among the listed phases, one from Alexandria.", "No lower state came from starting with parallel or opposed spins."]}, "run_times": {"relaxation_and_ground_state": ["The learned potential PET-MAD, first guess at the structure, which DFT may not use (4 atoms): 17 s on 4 vCPUs (AMD EPYC).", "r²SCAN single point, 5 runs: from 6 s (4 atoms, 108 k-points, spin-polarised) to 10 s (8 atoms, 196 k-points, spin-polarised, light settings) on 4 vCPUs (AMD EPYC), summing to 38 s.", "r²SCAN single point, 2 runs (8 atoms, 196 k-points, spin-polarised, light settings): 8 s each on 16 vCPUs (AMD EPYC).", "r²SCAN relaxation (4 atoms, 500 k-points, 5 steps): 12 s on 4 vCPUs (AMD EPYC).", "r²SCAN relaxation (4 atoms, 2,704 k-points, 5 steps): 14 s on 16 vCPUs (AMD EPYC).", "r²SCAN single point with band energies (4 atoms, 500 k-points, bands at 266 k-points): 11 s on 4 vCPUs (AMD EPYC).", "r²SCAN single point with density of states (4 atoms, 1,728 k-points): 16 s on 4 vCPUs (AMD EPYC).", "r²SCAN+SOC single point with density of states (4 atoms, 1,728 k-points): 21 s on 16 vCPUs (AMD EPYC).", "Together these used 20 vCPU-minutes."]}}